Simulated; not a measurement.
{"formula": "Cs2KI3", "space_group": "P-3m1", "property": "Bader charges", "method": {"name": "r²SCAN+rVV10, with Bader's analysis of the density", "program": "our DFT code", "known_error": "In our tests on over 100 crystals, our DFT code's and VASP's mean charges of an element differed by 0.01 e in the median, and by about 0.3 e at most, in perchlorates, where our DFT code's match a calculation with all the electrons."}, "notes": ["A Bader charge is not an oxidation state: in a salt it's usually smaller, and in an alloy it also counts how the atoms share the space.", "Our own script averages the atoms' charges, and gives any maximum of the density on a bond between two like atoms of a non-metal or metalloid to those atoms.", "The values leave out spin–orbit coupling.", "The remaining notes are on the crystal's structure and ground state.", "The gap of a halide in r²SCAN+rVV10 is typically 25 to 35% too narrow, by our tests.", "With spin–orbit coupling a gap in r²SCAN+rVV10 is usually too narrow, so it needn't be nearer the real one than the gap without."], "structure": {"cell": {"a": 5.234, "c": 13.061}, "sites": [["Cs", "2d", "1/3", "2/3", 0.322], ["K", "1a", 0, 0, 0], ["I", "1b", 0, 0, 0.5], ["I", "2d", "1/3", "2/3", 0.8563]], "relaxed_in": "r²SCAN+rVV10", "starting_structure": "a calculated one from the Open Quantum Materials Database"}, "values": {"mean_charges_e": {"Cs": 0.81, "K": 0.84, "I": -0.82}, "mean_basin_volumes_Å3": {"Cs": 42.0, "K": 23.9, "I": 63.8}}, "ground_state": {"method": "r²SCAN+rVV10", "program": "our DFT code", "energy_above_hull_meV_per_atom": 34, "magnetic_order": "none"}, "notes_on_the_results": {"notes": ["The basins leave out 3% of the cell, where the density is under 0.001 electrons per bohr³."]}, "run_times": {"this_property": ["Our DFT code, r²SCAN+rVV10 single point with Bader charges (6 atoms, 144 k-points): 13 s on 4 vCPUs (AMD EPYC)."]}}